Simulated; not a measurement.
{"formula": "Y2Co2Ga", "space_group": "Cmmm", "property": "relaxed structure and formation energy", "method": {"name": "r²SCAN", "program": "dft", "known_error": "On magnetic metals in our tests, it missed measured formation enthalpies by 0.08 eV per atom and volumes by 2% on average. Its competing phases and elements may have used any of our builds. Put on one zero, their energies agreed within 0.13 meV per atom in nine of ten, but about one magnetic run in fifty ended in another state."}, "notes": ["A learned potential took the relaxation's first steps, and DFT finished it. No distortion of lower symmetry was looked for, except any that an order of spins or orbitals brings, so the crystal may be unstable against one.", "The hull is built from a list of measured and predicted phases of these elements, in the same method. Most of those were relaxed by a learned potential and then loosely by DFT, which in a few left the potential's cell as it was.", "In our tests the cohesive energies of 22 transition metals missed by 0.4 eV per atom on average, and a compound carries its elements' errors in proportion.", "The states at the Fermi level are averaged over about 0.1 eV.", "The formation energy is relative to hcp Y (ferromagnetic in r²SCAN, unlike the real metal; the moments lower that metal by about 40 meV per Y atom), ferromagnetic fcc Co (lower in r²SCAN than its usual form) and α-Ga.", "r²SCAN puts the magnetic metals Cr, Fe and Co too low in energy beside many of their compounds, so one that has been made can seem unstable, most of all where that element is among its competing phases. In our tests, the formation energies of CoSb, Co₂P, Zr₂Co, HfCo₂, FeGe, FeSi and Cr₃Si lay about 0.1 to 0.2 eV per atom above measured ones, but those of Pt's alloys with Cr or Fe (CrPt₃, FePt, FePt₃ and Fe₃Pt) lay about as far below.", "r²SCAN can give a metal moments that are too large, or that the real one lacks, and can choose the wrong order."], "structure": {"cell": {"a": 3.755, "b": 13.239, "c": 3.934}, "sites": [["Y", "4i", 0, 0.1296, 0], ["Co", "4j", 0, 0.2945, 0.5], ["Ga", "2c", 0.5, 0, 0.5]], "relaxed_in": "r²SCAN", "before_relaxation": {"source": "a calculated one from the Alexandria database", "space_group": "Cmmm", "cell": {"a": 3.771, "b": 13.194, "c": 3.873}, "sites": [["Y", "4i", 0, 0.1327, 0], ["Co", "4j", 0, 0.2998, 0.5], ["Ga", "2c", 0.5, 0, 0.5]]}}, "values": {"formation_energy_eV_per_atom": -0.318, "energy_above_hull_meV_per_atom": 76, "cohesive_energy_eV_per_atom": 4.42, "band_gap_eV": 0.0, "states_at_fermi_level_per_eV_per_atom": 0.42, "unenhanced_sommerfeld_coefficient_mJ_per_K2_per_mol_of_atoms": 0.98, "density_g_per_cm3": 6.2, "volume_Å3_per_atom": 19.56, "magnetic_order": "antiferromagnetic", "kind_of_order_is_decided_in_this_method": true, "net_moment_μB_per_formula_unit": 0.0, "dimensions_of_bonding": 3, "is_polar": false, "nearest_neighbours_Å": {"Co–Co": 2.22, "Co–Ga": 2.72, "Y–Co": 2.9}, "neighbours": {"Y": "6 Co (4 at 2.90 and 2 at 2.94 Å), 4 Ga at 3.22 Å and 1 Y at 3.43 Å", "Co": "2 Co at 2.22 Å (116° apart), 1 Ga at 2.72 Å and 6 Y (4 at 2.90 and 2 at 2.94 Å)", "Ga": "2 Co at 2.72 Å (180° apart) and 8 Y at 3.22 Å"}, "shortest_distances_of_other_pairs_Å": {"Ga–Ga": 3.76}, "lowest_mixture_of_other_formulas": [{"formula": "Y3Co8", "space_group": "Im-3m", "share_of_atoms": 0.55, "formation_energy_eV_per_atom": -0.14, "structure_is_by_analogy": true}, {"formula": "Y3Ga2", "space_group": "I4/mcm", "share_of_atoms": 0.25, "formation_energy_eV_per_atom": -0.653, "structure_is_from": "the Materials Project"}, {"formula": "YGa", "space_group": "Cmcm", "share_of_atoms": 0.2, "formation_energy_eV_per_atom": -0.764, "structure_is_from": "the Materials Project"}], "energy_above_that_mixture_meV_per_atom": 76}, "notes_on_the_results": {"notes": ["Another structure of this formula, one from the Materials Project in space group Immm, lies 5 meV per atom below the crystal. That structure has a formation energy of −0.323 eV per atom and 18.9 Å³ per atom, and is listed with 5 atoms in its primitive cell. On its own mesh of k-points, that structure's gap is zero in r²SCAN."]}, "run_times": {"relaxation_and_ground_state": ["The learned potential PET-OMat, first guess at the structure, which DFT may not use (5 atoms): 13 s on 4 vCPUs (Intel Xeon).", "r²SCAN single point, 11 runs: from 6 s (5 atoms, 336 k-points, light settings) to 53 s (5 atoms, 972 k-points, spin-polarised) on 4 vCPUs (Intel Xeon), summing to 4.4 min.", "r²SCAN single point, 5 runs (10 atoms, spin-polarised): from 12 s (168 k-points, light settings) to 32 s (540 k-points) on 16 vCPUs (Intel Xeon), summing to 81 s.", "r²SCAN relaxation, 5 runs (spin-polarised): from 13 s (5 atoms, 400 k-points, 6 steps) to 47 s (10 atoms, 540 k-points, 4 steps) on 16 vCPUs (Intel Xeon), summing to 2.5 min.", "r²SCAN single point (10 atoms, 192 k-points, spin-polarised, light settings): 2.2 min on 4 vCPUs (Intel Xeon).", "r²SCAN single point with band energies (10 atoms, 540 k-points, bands at 208 k-points, spin-polarised): 67 s on 16 vCPUs (Intel Xeon).", "Together these used 1.8 vCPU-hours."]}}